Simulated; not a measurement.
{"formula": "BiCuPdTe3", "space_group": "P2_12_12_1", "property": "Bader charges", "method": {"name": "r²SCAN+rVV10, with Bader's analysis of the density", "program": "our DFT code", "known_error": "In our tests on over 100 crystals, our DFT code's and VASP's mean charges of an element differed by 0.01 e in the median, and by about 0.3 e at most, in perchlorates, where our DFT code's match a calculation with all the electrons."}, "notes": ["Sites are numbered by element in the order of the structure's list, and are given only where an element's atoms differ by 0.05 e or more.", "A Bader charge is not an oxidation state: in a salt it's usually smaller, and in an alloy it also counts how the atoms share the space.", "Our own script averages the atoms' charges, and gives any maximum of the density on a bond between two like atoms of a non-metal or metalloid to those atoms.", "The values leave out spin–orbit coupling.", "The remaining notes are on the crystal's structure and ground state.", "The ground state's band edges weren't searched for again with spin–orbit coupling, so its gap with that may be too wide. The ground state's two gaps alone don't show whether spin–orbit coupling has inverted the bands.", "r²SCAN+rVV10 puts Cu's and Ag's filled d levels too high, so such a compound's gap is typically 0.6 to 1.1 eV too narrow, and can close.", "With spin–orbit coupling a gap in r²SCAN+rVV10 is usually too narrow, unless the bands are inverted, so it needn't be nearer the real one than the gap without."], "values": {"mean_charges_e": {"Bi": 0.69, "Cu": 0.18, "Pd": -0.22, "Te": -0.21}, "charges_of_unlike_sites_e": {"Te1": -0.3, "Te2": -0.26, "Te3": -0.09}, "mean_basin_volumes_Å3": {"Bi": 28.3, "Cu": 16.1, "Pd": 20.9, "Te": 31.9}}, "structure": {"cell": {"a": 5.265, "b": 8.481, "c": 14.437}, "sites": [["Bi", "4a", 0.1273, 0.1084, 0.141], ["Cu", "4a", 0.0365, 0.0989, 0.4429], ["Pd", "4a", 0.0011, 0.6425, 0.752], ["Te", "4a", 0.2286, 0.1541, 0.9114], ["Te", "4a", 0.2373, 0.64, 0.9144], ["Te", "4a", 0.2442, 0.6066, 0.2005]], "relaxed_in": "r²SCAN+rVV10", "starting_structure": "a calculated one from the Open Quantum Materials Database"}, "ground_state": {"method": "r²SCAN+rVV10", "program": "our DFT code", "energy_above_hull_meV_per_atom": 41, "magnetic_order": "none"}, "run_times": {"this_property": ["Our DFT code, r²SCAN+rVV10 single point with Bader charges (24 atoms, 60 k-points): 45 s on 16 vCPUs (AMD EPYC)."]}}